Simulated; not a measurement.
{"series": "Al0.75Sc0.25N with n Y on cation sites, in a cell of 48 formula units, as a film at +3% strain", "what_changes": "the number n", "about": "These values are gathered from the members' own records, and the series may have further members that aren't given here. A pair of members is compared in the methods that have both. The methods disagree on it if two put it in opposite orders, each by more than any stated margin, and it's otherwise too close to tell if one is within that margin. Signs are counted likewise. A percentage is null where the mean size is within the margin. Agreement between methods doesn't show that they're right.", "quantities": [{"quantity": "the wurtzite phase's gap, in eV", "methods_and_checks": ["DFT, from structures that the learned potential PET-MAD proposed. Each semilocal functional has its own relaxations, and any other method is a single point on those of r²SCAN+rVV10. A film is a bulk cell, strained from its own composition's stress-free wurtzite phase. The gap counts a defect's level. The nearest checks against measurements follow. The HSE06 gap, against AlScN, AlBN, AlYN and ZnMgO films: 12% off on 13 values (mark 10%); the changes are 39% off; 7 of 8 go the right way. This missed our marks."], "members": [{"member": "n = 0 (Al36Sc12N48)", "r²SCAN+rVV10": 3.26, "r²SCAN": 3.31, "PBEsol": 2.73, "LDA": 2.66, "HSE06": 4.14}, {"member": "n = 4 (Al32Sc12Y4N48)", "r²SCAN+rVV10": 3.08, "r²SCAN": 3.14, "PBEsol": 2.54, "LDA": 2.48, "HSE06": 3.91}, {"member": "n = 8 (Al28Sc12Y8N48)", "r²SCAN+rVV10": 2.84, "r²SCAN": 2.92, "PBEsol": 2.26, "LDA": 2.16, "HSE06": 3.64}], "agreement": {"margin": 0.03, "all methods": {"on_each_member's_sign": {"agree": 3, "disagree": 0}, "on_each_pair's_order": {"agree": 3, "disagree": 0}}, "r²SCAN against r²SCAN+rVV10": {"on_each_member's_sign": {"agree": 3, "disagree": 0}, "on_each_pair's_order": {"agree": 3, "disagree": 0}, "mean_difference": 0.0633, "mean_absolute_difference_as_percent_of_the_mean_size": 2.1, "mean_absolute_difference_in_changes_between_members_as_percent_of_their_mean_size": 7.1}, "PBEsol against r²SCAN+rVV10": {"on_each_member's_sign": {"agree": 3, "disagree": 0}, "on_each_pair's_order": {"agree": 3, "disagree": 0}, "mean_difference": -0.55, "mean_absolute_difference_as_percent_of_the_mean_size": 18.0, "mean_absolute_difference_in_changes_between_members_as_percent_of_their_mean_size": 11.9}, "LDA against r²SCAN+rVV10": {"on_each_member's_sign": {"agree": 3, "disagree": 0}, "on_each_pair's_order": {"agree": 3, "disagree": 0}, "mean_difference": -0.627, "mean_absolute_difference_as_percent_of_the_mean_size": 20.5, "mean_absolute_difference_in_changes_between_members_as_percent_of_their_mean_size": 19.0}, "HSE06 against r²SCAN+rVV10": {"on_each_member's_sign": {"agree": 3, "disagree": 0}, "on_each_pair's_order": {"agree": 3, "disagree": 0}, "mean_difference": 0.837, "mean_absolute_difference_as_percent_of_the_mean_size": 27.3, "mean_absolute_difference_in_changes_between_members_as_percent_of_their_mean_size": 19.0}}}, {"quantity": "the barrier to uniform reversal by the layered hexagonal structure, in meV per formula unit", "methods_and_checks": ["DFT, from structures that the learned potential PET-MAD proposed. Each semilocal functional has its own relaxations, and any other method is a single point on those of r²SCAN+rVV10. A film is a bulk cell, strained from its own composition's stress-free wurtzite phase. A barrier is its top over the starting state, so it leaves out the larger climb from any lower structure on the way. Barriers have no measured values. The nearest checks against measurements follow, for r²SCAN+rVV10. The steepest slope of a uniform reversal's energy against its polarisation, in stress-free cells, against alloy films' coercive fields: 4.0 times as large on 9 values (mark 50%). This missed our marks. In clamped AlScN it's 6 times. Films switch by nuclei and moving walls. That slope's relative changes, against those of coercive fields: the changes are 39% off; 12 of 14 go the right way. This met our marks."], "members": [{"member": "n = 0 (Al36Sc12N48)", "r²SCAN+rVV10": 101.2, "r²SCAN": 111.4, "PBEsol": 68.4, "LDA": 60.3, "HSE06": 101.2}, {"member": "n = 4 (Al32Sc12Y4N48)", "r²SCAN+rVV10": 111.1, "r²SCAN": 120.6, "PBEsol": 75.9, "LDA": 70.6, "HSE06": 109.3}, {"member": "n = 8 (Al28Sc12Y8N48)", "r²SCAN+rVV10": 99.8, "r²SCAN": 109.3, "PBEsol": 64.9, "LDA": 60.1, "HSE06": 97.3}], "agreement": {"margin": 2.0, "all methods": {"on_each_member's_sign": {"agree": 3, "disagree": 0}, "on_each_pair's_order": {"agree": 2, "disagree": 0, "too_close_to_tell": 1}}, "r²SCAN against r²SCAN+rVV10": {"on_each_member's_sign": {"agree": 3, "disagree": 0}, "on_each_pair's_order": {"agree": 2, "disagree": 0, "too_close_to_tell": 1}, "mean_difference": 9.73, "mean_absolute_difference_as_percent_of_the_mean_size": 9.4, "mean_absolute_difference_in_changes_between_members_as_percent_of_their_mean_size": 6.2}, "PBEsol against r²SCAN+rVV10": {"on_each_member's_sign": {"agree": 3, "disagree": 0}, "on_each_pair's_order": {"agree": 2, "disagree": 0, "too_close_to_tell": 1}, "mean_difference": -34.3, "mean_absolute_difference_as_percent_of_the_mean_size": 33.0, "mean_absolute_difference_in_changes_between_members_as_percent_of_their_mean_size": 21.2}, "LDA against r²SCAN+rVV10": {"on_each_member's_sign": {"agree": 3, "disagree": 0}, "on_each_pair's_order": {"agree": 2, "disagree": 0, "too_close_to_tell": 1}, "mean_difference": -40.4, "mean_absolute_difference_as_percent_of_the_mean_size": 38.8, "mean_absolute_difference_in_changes_between_members_as_percent_of_their_mean_size": 10.6}, "HSE06 against r²SCAN+rVV10": {"on_each_member's_sign": {"agree": 3, "disagree": 0}, "on_each_pair's_order": {"agree": 2, "disagree": 0, "too_close_to_tell": 1}, "mean_difference": -1.43, "mean_absolute_difference_as_percent_of_the_mean_size": 1.4, "mean_absolute_difference_in_changes_between_members_as_percent_of_their_mean_size": 22.1}}}, {"quantity": "the barrier on the lowest free path found, in meV per formula unit", "methods_and_checks": ["DFT, from structures that the learned potential PET-MAD proposed. Each semilocal functional has its own relaxations, and any other method is a single point on those of r²SCAN+rVV10. A film is a bulk cell, strained from its own composition's stress-free wurtzite phase. A barrier is its top over the starting state, so it leaves out the larger climb from any lower structure on the way. On a free path the rows of atoms needn't reverse in step, so its barrier depends on the cell's size. The main method is r²SCAN+rVV10. The other methods have only the saddle that is highest in the main one. Barriers have no measured values. The nearest checks against measurements follow, for r²SCAN+rVV10. The steepest slope of a uniform reversal's energy against its polarisation, in stress-free cells, against alloy films' coercive fields: 4.0 times as large on 9 values (mark 50%). This missed our marks. In clamped AlScN it's 6 times. Films switch by nuclei and moving walls. That slope's relative changes, against those of coercive fields: the changes are 39% off; 12 of 14 go the right way. This met our marks."], "members": [{"member": "n = 0 (Al36Sc12N48)", "r²SCAN+rVV10": 55.7, "r²SCAN": 55.5, "PBEsol": 49.1, "LDA": 48.8, "HSE06": 54.0}, {"member": "n = 4 (Al32Sc12Y4N48)", "r²SCAN+rVV10": 45.4, "r²SCAN": 45.2, "PBEsol": 37.4, "LDA": 37.2, "HSE06": 43.2}, {"member": "n = 8 (Al28Sc12Y8N48)", "r²SCAN+rVV10": 32.4, "r²SCAN": 32.0, "PBEsol": 27.3, "LDA": 27.3, "HSE06": 30.4}], "agreement": {"margin": 2.0, "all methods": {"on_each_member's_sign": {"agree": 3, "disagree": 0}, "on_each_pair's_order": {"agree": 3, "disagree": 0}}, "r²SCAN against r²SCAN+rVV10": {"on_each_member's_sign": {"agree": 3, "disagree": 0}, "on_each_pair's_order": {"agree": 3, "disagree": 0}, "mean_difference": -0.267, "mean_absolute_difference_as_percent_of_the_mean_size": 0.6, "mean_absolute_difference_in_changes_between_members_as_percent_of_their_mean_size": 0.9}, "PBEsol against r²SCAN+rVV10": {"on_each_member's_sign": {"agree": 3, "disagree": 0}, "on_each_pair's_order": {"agree": 3, "disagree": 0}, "mean_difference": -6.57, "mean_absolute_difference_as_percent_of_the_mean_size": 14.8, "mean_absolute_difference_in_changes_between_members_as_percent_of_their_mean_size": 12.4}, "LDA against r²SCAN+rVV10": {"on_each_member's_sign": {"agree": 3, "disagree": 0}, "on_each_pair's_order": {"agree": 3, "disagree": 0}, "mean_difference": -6.73, "mean_absolute_difference_as_percent_of_the_mean_size": 15.1, "mean_absolute_difference_in_changes_between_members_as_percent_of_their_mean_size": 13.3}, "HSE06 against r²SCAN+rVV10": {"on_each_member's_sign": {"agree": 3, "disagree": 0}, "on_each_pair's_order": {"agree": 3, "disagree": 0}, "mean_difference": -1.97, "mean_absolute_difference_as_percent_of_the_mean_size": 4.4, "mean_absolute_difference_in_changes_between_members_as_percent_of_their_mean_size": 2.1}}}, {"quantity": "the polarisation that reverses by the layered hexagonal structure, in μC/cm²", "methods_and_checks": ["DFT, from structures that the learned potential PET-MAD proposed. Each semilocal functional has its own relaxations, and any other method is a single point on those of r²SCAN+rVV10. A film is a bulk cell, strained from its own composition's stress-free wurtzite phase. The nearest checks against measurements follow, for r²SCAN+rVV10. The polarisation, against the remanent one of AlScN, AlBN, AlYN, AlGdN, GaScN and ZnMgO films: 7% off on 15 values (mark 10%); the changes are 37% off; 6 of 6 go the right way. This met our marks."], "members": [{"member": "n = 0 (Al36Sc12N48)", "r²SCAN+rVV10": 96.6, "r²SCAN": 97.8, "PBEsol": 92.8, "LDA": 92.4}, {"member": "n = 4 (Al32Sc12Y4N48)", "r²SCAN+rVV10": 87.9, "r²SCAN": 89.4, "PBEsol": 83.4, "LDA": 82.6}, {"member": "n = 8 (Al28Sc12Y8N48)", "r²SCAN+rVV10": 78.3, "r²SCAN": 80.1, "PBEsol": 72.5, "LDA": 71.1}], "agreement": {"margin": 0.3, "all methods": {"on_each_member's_sign": {"agree": 3, "disagree": 0}, "on_each_pair's_order": {"agree": 3, "disagree": 0}}, "r²SCAN against r²SCAN+rVV10": {"on_each_member's_sign": {"agree": 3, "disagree": 0}, "on_each_pair's_order": {"agree": 3, "disagree": 0}, "mean_difference": 1.5, "mean_absolute_difference_as_percent_of_the_mean_size": 1.7, "mean_absolute_difference_in_changes_between_members_as_percent_of_their_mean_size": 3.3}, "PBEsol against r²SCAN+rVV10": {"on_each_member's_sign": {"agree": 3, "disagree": 0}, "on_each_pair's_order": {"agree": 3, "disagree": 0}, "mean_difference": -4.7, "mean_absolute_difference_as_percent_of_the_mean_size": 5.4, "mean_absolute_difference_in_changes_between_members_as_percent_of_their_mean_size": 10.9}, "LDA against r²SCAN+rVV10": {"on_each_member's_sign": {"agree": 3, "disagree": 0}, "on_each_pair's_order": {"agree": 3, "disagree": 0}, "mean_difference": -5.57, "mean_absolute_difference_as_percent_of_the_mean_size": 6.4, "mean_absolute_difference_in_changes_between_members_as_percent_of_their_mean_size": 16.4}}}]}